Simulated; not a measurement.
{"formula": "K3GaO3", "space_group": "C2/m", "property": "large polarons", "method": {"name": "r²SCAN, by Fröhlich's model and Feynman's solution of it, from the band masses, the Born charges and the vibrations at Γ", "program": "dft", "known_error": "In our tests on six simple semiconductors and halides, the electrons' coupling lay within 20% of the value that follows from measurements in five (listed by Devreese, arXiv:cond-mat/0004497) and was half of it in CuCl (whose measured phonon we took from memory), and holes, edges of d or f bands and compounds of Pb, Bi or Po weren't tested."}, "notes": ["Masses are in electron masses, at the polar phonons' energy from each band edge, and α is the Fröhlich coupling. The model leaves out short-range forces, which can trap a carrier whatever its α.", "Here k is in the reciprocal vectors of the cell that is given.", "The remaining notes are on the crystal's structure and ground state.", "The gap in r²SCAN is typically 20 to 30% too narrow, by our tests."], "caution": "Some of these results are doubtful; see the notes after them.", "structure": {"cell": {"a": 7.108, "b": 11.042, "c": 6.453, "beta": 101.98}, "sites": [["K", "4g", 0, 0.1918, 0], ["K", "4h", 0, 0.2593, 0.5], ["K", "4i", 0.3735, 0, 0.1481], ["Ga", "4i", 0.1706, 0, 0.6471], ["O", "4i", 0.0978, 0, 0.3427], ["O", "8j", 0.2074, 0.3632, 0.2342]], "relaxed_in": "r²SCAN", "starting_structure": "a calculated one from the Materials Project"}, "values": {"electron_frohlich_coupling": 3.0, "electron_polaron_binding_meV": 129, "electron_polaron_mass_m_e": 0.82, "hole_frohlich_coupling": null, "hole_polaron_binding_meV": null, "hole_polaron_mass_m_e": null, "mean_longitudinal_polar_phonon_meV": 41}, "ground_state": {"method": "r²SCAN", "program": "dft", "energy_above_hull_meV_per_atom": 0, "magnetic_order": "none"}, "notes_on_the_results": {"notes": ["ε∞ is 2.76 and ε₀ is 8.18, and 1/ε∞ − 1/ε₀, as a mean over directions, is 0.240. The longitudinal polar modes that screen most lie between 17 and 81 meV. One mean stands for them only roughly.", "Electrons, at Γ: the conductivity mass is 0.44, and α uses ⟨√m⟩² = 0.44. Summed over the polar modes, α is 3.00, and with a mean phonon of 41 meV the length √(ħ/2mω) is 14.5 Å. The polaron is bound by 129 meV, and its mass is 0.82.", "Holes, at Γ: the conductivity mass is 10, and α uses ⟨√m⟩² = 13. Summed over the polar modes, α is 16.39, and with a mean phonon of 41 meV the length √(ħ/2mω) is 2.7 Å. The polaron is bound by 1270 meV, and its mass is 26000. With the band's anisotropy, the coupling is taken to add to the polaron's mass as α = 19.34 would in a round band. By direction and band, the masses run from about 6.0 to 41 or more, so one mass stands for them only roughly. The polaron's binding and mass are unsure, since so strongly coupled a carrier may well trap itself and hop, which a large polaron's model doesn't describe. None of these numbers for the holes counts as a value, since in r²SCAN another valley at the zone-boundary point k = (0, 1, 0), or a flat stretch of the band, lies within 0.05 eV of their edge, and the model leaves that out."]}, "run_times": {"this_property": ["r²SCAN DFPT Γ-point phonons, permittivity and Born charges with their ground state (14 atoms, 36 k-points, further k-points of its own for the field's response): 26 s on 16 vCPUs (AMD EPYC).", "r²SCAN single point with band energies (14 atoms, 36 k-points, bands at 105 k-points): 11 s on 16 vCPUs (AMD EPYC).", "r²SCAN single point with band energies, 2 runs (14 atoms, 36 k-points, bands at 5 k-points): 7 to 10 s each on 4 vCPUs (AMD EPYC).", "Together these used 11 vCPU-minutes."]}}